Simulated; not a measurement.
{"formula": "ZnAl2SeS3", "space_group": "P1", "property": "Bader charges", "method": {"name": "r²SCAN, with Bader's analysis of the density", "program": "our DFT code", "known_error": "In our tests on over 100 crystals, our DFT code's and VASP's mean charges of an element differed by 0.01 e in the median, and by about 0.3 e at most, in perchlorates, where our DFT code's match a calculation with all the electrons."}, "notes": ["A Bader charge is not an oxidation state: in a salt it's usually smaller, and in an alloy it also counts how the atoms share the space.", "Our own script averages the atoms' charges, and gives any maximum of the density on a bond between two like atoms of a non-metal or metalloid to those atoms.", "The remaining notes are on the crystal's structure and ground state.", "The gap in r²SCAN is typically 20 to 30% too narrow, by our tests."], "structure": {"cell": {"a": 5.372, "b": 5.39, "c": 6.426, "alpha": 113.88, "beta": 114.01, "gamma": 90.69}, "sites": [["Zn", "1a", 0, 0, 0], ["Al", "1a", 0.5086, 0.491, 0.0001], ["Al", "1a", 0.7641, 0.2562, 0.5094], ["Se", "1a", 0.3849, 0.8654, 0.2738], ["S", "1a", 0.1333, 0.1308, 0.7469], ["S", "1a", 0.6261, 0.6108, 0.747], ["S", "1a", 0.875, 0.3784, 0.2555]], "relaxed_in": "r²SCAN", "starting_structure": "a calculated one from the Open Quantum Materials Database"}, "values": {"mean_charges_e": {"Zn": 0.94, "Al": 2.32, "Se": -1.31, "S": -1.42}, "mean_basin_volumes_Å3": {"Zn": 13.6, "Al": 5.5, "Se": 34.2, "S": 31.1}}, "ground_state": {"method": "r²SCAN", "program": "our DFT code", "energy_above_hull_meV_per_atom": 8, "magnetic_order": "none"}, "run_times": {"this_property": ["Our DFT code, r²SCAN single point with Bader charges (7 atoms, 294 k-points): 30 s on 4 vCPUs (AMD EPYC)."]}}